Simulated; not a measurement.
{"formula": "Ce4RuAt5", "space_group": "C2/m", "property": "Bader charges", "method": {"name": "r²SCAN+rVV10, with Bader's analysis of the density", "program": "our DFT code", "known_error": "In our tests on over 100 crystals, our DFT code's and VASP's mean charges of an element differed by 0.01 e in the median, and by about 0.3 e at most, in perchlorates, where our DFT code's match a calculation with all the electrons."}, "notes": ["Sites are numbered by element in the order of the structure's list, and are given only where an element's atoms differ by 0.05 e or more.", "A Bader charge is not an oxidation state: in a salt it's usually smaller, and in an alloy it also counts how the atoms share the space.", "Our own script averages the atoms' charges, and gives any maximum of the density on a bond between two like atoms of a non-metal or metalloid to those atoms.", "The values leave out spin–orbit coupling.", "The remaining notes are on the crystal's structure and ground state.", "Nearly all the compounds of At from which the hull is built are copies of like elements' compounds, so a missing competing phase is likelier than usual.", "r²SCAN leaves the 4f electron of trivalent Ce at the Fermi level, which can make an insulator a metal. A partly filled 4f shell has several states in r²SCAN, and a calculation can end in one that is up to 0.1 eV per atom above the lowest. Spin–orbit coupling, left out unless a result names it, is strong in At. In our r²SCAN tests it raised four astatides' formation energies by 0.2 eV per At atom, lowered KAtF₄'s by as much, and narrowed the astatides' gaps by up to 0.9 eV.", "Beside the open 4f shell of trivalent Ce, Eu or Yb, the gap in r²SCAN+rVV10 usually opens at the 4f levels, and was 4 to 8 times too narrow in our tests on five oxides.", "r²SCAN+rVV10 can choose the wrong magnetic order, or give one to a crystal that really has none."], "caution": "The crystal's structure or ground state is in some doubt; see the notes after the results.", "values": {"mean_charges_e": {"Ce": 1.36, "Ru": -2.12, "At": -0.67}, "charges_of_unlike_sites_e": {"At1": -0.71, "At2": -0.67, "At3": -0.64}, "mean_basin_volumes_Å3": {"Ce": 24.6, "Ru": 33.5, "At": 51.2}}, "structure": {"cell": {"a": 19.76, "b": 4.381, "c": 9.245, "beta": 103.64}, "sites": [["Ce", "4i", 0.138, 0, 0.0706], ["Ce", "4i", 0.5005, 0, 0.2081], ["Ru", "2a", 0, 0, 0], ["At", "2c", 0, 0, 0.5], ["At", "4i", 0.326, 0, 0.1801], ["At", "4i", 0.3278, 0, 0.6496]], "relaxed_in": "r²SCAN+rVV10", "starting_structure": "a guess, made by putting other elements into another crystal's structure, with its cell estimated from like compounds, by learned potentials and a fit to DFT's volumes"}, "ground_state": {"method": "r²SCAN+rVV10", "program": "our DFT code", "energy_above_hull_meV_per_atom": 0, "magnetic_order": "antiferromagnetic"}, "notes_on_the_results": {"notes": ["The remaining notes are on the crystal's structure and ground state.", "The crystal's strongest bonds, judged by their lengths, formed layers before its relaxation, and now form a three-dimensional network.", "Two compounds that might be among its lowest competing phases, Ce₃RuAt₃ (structure by analogy, space group P2_1/m, with 14 atoms in its primitive cell) and Ce₆RuAt₁₀ (structure by analogy, space group P-1, with 17 atoms in its primitive cell), went uncalculated, so the energy above the hull may be too low.", "Relaxing the crystal in its magnetic order failed or led to another order, so its structure is not its own minimum.", "A further run with spin–orbit coupling ended with markedly other moments than the ground state's, which may or may not be the coupling's doing."]}, "run_times": {"this_property": ["Our DFT code, r²SCAN+rVV10 single point with Bader charges, with its SCF unconverged (20 atoms, 60 k-points, spin-polarised): 18 min on 16 vCPUs (Intel Xeon).", "Our DFT code, r²SCAN+rVV10 single point with Bader charges (20 atoms, 60 k-points, spin-polarised): 78 min on 32 vCPUs (Intel Xeon).", "Together these used 46 vCPU-hours."]}}